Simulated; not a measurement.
{"formula": "RuP3O9", "space_group": "C2/c", "property": "shifts of the vibrations at Γ with pressure", "method": {"name": "harmonic modes at Γ, from force constants by displacements in r²SCAN, in cells with 2% less and more volume, with the shape and atoms relaxed, in the same magnetic order", "program": "The DFT code, with our own scripts for the modes and their slopes", "known_error": "We haven't tested a magnet's slopes against measurement, but in 14 insulators without moments, half of 62 measured slopes, all under 10 cm⁻¹ per GPa, were met within 0.4."}, "notes": ["A Grüneisen parameter is −d ln ν/d ln V, and a slope is that times the frequency over the bulk modulus, both at zero pressure and 0 K.", "A line whose frequency is imaginary or zero is given no shift.", "Under 50 cm⁻¹ neither a Grüneisen parameter nor a slope counts as a value, since a small error in the forces can change them much.", "In our tests, two codes' Grüneisen parameters differed by up to 0.15 for lines above 170 cm⁻¹, and mostly by up to 0.4 for those from 90 to 150, and none under 90 was compared. For a line near 90 cm⁻¹ that pressure softens fast, they were −5.9 and −4.4.", "Polar modes are taken at their transverse frequencies.", "The cell's angles change too, so the axes' changes needn't add up to the volume's.", "A negative frequency is an imaginary one.", "Wavevectors q are in the reciprocal axes of the conventional cell.", "The remaining notes are on the crystal's structure and ground state.", "A real form can lie above another if it is made at high pressure or temperature. DFT can also misrank two forms, as r²SCAN puts rutile above anatase, and hcp Co above bcc.", "r²SCAN can choose the wrong magnetic order, or give one to a crystal that really has none."], "caution": "Some of these results are doubtful; see the notes after them.", "structure": {"cell": {"a": 13.214, "b": 6.513, "c": 9.399, "beta": 126.77}, "sites": [["Ru", "4c", 0.25, 0.25, 0], ["P", "4e", 0, 0.4512, 0.25], ["P", "8f", 0.1141, 0.0947, 0.1809], ["O", "4a", 0, 0, 0], ["O", "8f", 0.0574, 0.3095, 0.1791], ["O", "8f", 0.0999, 0.4304, 0.9105], ["O", "8f", 0.1358, 0.0244, 0.8333], ["O", "8f", 0.2259, 0.1272, 0.1816]], "relaxed_in": "r²SCAN", "starting_structure": "a calculated one from the Materials Project"}, "values": {"highest_mode_slope_cm-1_per_GPa": 2.5, "highest_mode_gruneisen_parameter": 0.14, "least_gruneisen_parameter_of_modes_from_50_cm-1": -0.6, "modes": [{"frequency_cm-1": -48, "symmetry": "Bu", "allowed_in": "infrared", "gruneisen_parameter": null, "slope_cm-1_per_GPa": null, "kinetic_energy_and_motion": "O 91%"}, {"frequency_cm-1": 47, "symmetry": "Au", "allowed_in": "infrared", "gruneisen_parameter": null, "slope_cm-1_per_GPa": null, "kinetic_energy_and_motion": "O 93%"}, {"frequency_cm-1": 91, "symmetry": "Bg", "allowed_in": "Raman", "gruneisen_parameter": -0.6, "slope_cm-1_per_GPa": -0.8, "kinetic_energy_and_motion": "O 86%"}, {"frequency_cm-1": 108, "symmetry": "Bu", "allowed_in": "infrared", "gruneisen_parameter": 0.3, "slope_cm-1_per_GPa": 0.4, "kinetic_energy_and_motion": "O 78%, Ru 17%"}, {"frequency_cm-1": 113, "symmetry": "Au", "allowed_in": "infrared", "gruneisen_parameter": 2.9, "slope_cm-1_per_GPa": 4.7, "kinetic_energy_and_motion": "O 74%, Ru 20%"}, {"frequency_cm-1": 143, "symmetry": "Au", "allowed_in": "infrared", "gruneisen_parameter": 0.6, "slope_cm-1_per_GPa": 1.1, "kinetic_energy_and_motion": "O 53%, P 30%, Ru 17%"}, {"frequency_cm-1": 145, "symmetry": "Bg", "allowed_in": "Raman", "gruneisen_parameter": 1.4, "slope_cm-1_per_GPa": 2.8, "kinetic_energy_and_motion": "O 79%, P 21%"}, {"frequency_cm-1": 147, "symmetry": "Bu", "allowed_in": "infrared", "gruneisen_parameter": 0.2, "slope_cm-1_per_GPa": 0.4, "kinetic_energy_and_motion": "O 69%, P 25%"}, {"frequency_cm-1": 175, "symmetry": "Ag", "allowed_in": "Raman", "gruneisen_parameter": 1.47, "slope_cm-1_per_GPa": 3.7, "kinetic_energy_and_motion": "O 89%"}, {"frequency_cm-1": 177, "symmetry": "Bu", "allowed_in": "infrared", "gruneisen_parameter": 0.91, "slope_cm-1_per_GPa": 2.3, "kinetic_energy_and_motion": "O 65%, Ru 29%"}, {"frequency_cm-1": 186, "symmetry": "Bu", "allowed_in": "infrared", "gruneisen_parameter": 0.23, "slope_cm-1_per_GPa": 0.6, "kinetic_energy_and_motion": "O 76%, P 18%"}, {"frequency_cm-1": 196, "symmetry": "Bg", "allowed_in": "Raman", "gruneisen_parameter": 0.39, "slope_cm-1_per_GPa": 1.1, "kinetic_energy_and_motion": "O 83%, P 17%"}, {"frequency_cm-1": 203, "symmetry": "Au", "allowed_in": "infrared", "gruneisen_parameter": 0.22, "slope_cm-1_per_GPa": 0.6, "kinetic_energy_and_motion": "Ru 62%, O 26%"}, {"frequency_cm-1": 204, "symmetry": "Ag", "allowed_in": "Raman", "gruneisen_parameter": 0.18, "slope_cm-1_per_GPa": 0.5, "kinetic_energy_and_motion": "O 83%, P 17%"}, {"frequency_cm-1": 216, "symmetry": "Au", "allowed_in": "infrared", "gruneisen_parameter": 0.39, "slope_cm-1_per_GPa": 1.2, "kinetic_energy_and_motion": "O 45%, Ru 45%"}, {"frequency_cm-1": 225, "symmetry": "Bg", "allowed_in": "Raman", "gruneisen_parameter": 0.69, "slope_cm-1_per_GPa": 2.2, "kinetic_energy_and_motion": "O 81%, P 19%"}, {"frequency_cm-1": 228, "symmetry": "Bu", "allowed_in": "infrared", "gruneisen_parameter": 0.68, "slope_cm-1_per_GPa": 2.2, "kinetic_energy_and_motion": "Ru 56%, O 34%"}, {"frequency_cm-1": 266, "symmetry": "Bg", "allowed_in": "Raman", "gruneisen_parameter": 1.14, "slope_cm-1_per_GPa": 4.3, "kinetic_energy_and_motion": "O 79%, P 21%"}, {"frequency_cm-1": 273, "symmetry": "Ag", "allowed_in": "Raman", "gruneisen_parameter": 0.33, "slope_cm-1_per_GPa": 1.3, "kinetic_energy_and_motion": "O 96%"}, {"frequency_cm-1": 287, "symmetry": "Au", "allowed_in": "infrared", "gruneisen_parameter": 0.5, "slope_cm-1_per_GPa": 2.0, "kinetic_energy_and_motion": "O 69%, P 18%"}, {"frequency_cm-1": 288, "symmetry": "Bu", "allowed_in": "infrared", "gruneisen_parameter": 0.6, "slope_cm-1_per_GPa": 2.4, "kinetic_energy_and_motion": "O 45%, Ru 43%"}, {"frequency_cm-1": 290, "symmetry": "Ag", "allowed_in": "Raman", "gruneisen_parameter": 1.18, "slope_cm-1_per_GPa": 4.8, "kinetic_energy_and_motion": "O 74%, P 26%"}, {"frequency_cm-1": 300, "symmetry": "Bg", "allowed_in": "Raman", "gruneisen_parameter": 0.68, "slope_cm-1_per_GPa": 2.9, "kinetic_energy_and_motion": "O 92%"}, {"frequency_cm-1": 311, "symmetry": "Au", "allowed_in": "infrared", "gruneisen_parameter": 0.85, "slope_cm-1_per_GPa": 3.8, "kinetic_energy_and_motion": "Ru 49%, O 41%"}, {"frequency_cm-1": 325, "symmetry": "Au", "allowed_in": "infrared", "gruneisen_parameter": 0.73, "slope_cm-1_per_GPa": 3.4, "kinetic_energy_and_motion": "O 88%"}, {"frequency_cm-1": 329, "symmetry": "Ag", "allowed_in": "Raman", "gruneisen_parameter": 0.25, "slope_cm-1_per_GPa": 1.2, "kinetic_energy_and_motion": "O 85%, P 15%"}, {"frequency_cm-1": 337, "symmetry": "Bu", "allowed_in": "infrared", "gruneisen_parameter": 0.5, "slope_cm-1_per_GPa": 2.4, "kinetic_energy_and_motion": "O 57%, Ru 25%, P 19%"}, {"frequency_cm-1": 344, "symmetry": "Au", "allowed_in": "infrared", "gruneisen_parameter": 0.47, "slope_cm-1_per_GPa": 2.3, "kinetic_energy_and_motion": "O 83%"}, {"frequency_cm-1": 355, "symmetry": "Bg", "allowed_in": "Raman", "gruneisen_parameter": 0.52, "slope_cm-1_per_GPa": 2.6, "kinetic_energy_and_motion": "O 82%, P 18%"}, {"frequency_cm-1": 356, "symmetry": "Ag", "allowed_in": "Raman", "gruneisen_parameter": 0.55, "slope_cm-1_per_GPa": 2.8, "kinetic_energy_and_motion": "O 83%, P 17%"}, {"frequency_cm-1": 364, "symmetry": "Bu", "allowed_in": "infrared", "gruneisen_parameter": 0.47, "slope_cm-1_per_GPa": 2.5, "kinetic_energy_and_motion": "O 91%"}, {"frequency_cm-1": 384, "symmetry": "Bu", "allowed_in": "infrared", "gruneisen_parameter": 0.82, "slope_cm-1_per_GPa": 4.5, "kinetic_energy_and_motion": "O 72%, Ru 17%"}, {"frequency_cm-1": 397, "symmetry": "Ag", "allowed_in": "Raman", "gruneisen_parameter": 0.7, "slope_cm-1_per_GPa": 4.0, "kinetic_energy_and_motion": "O 90%"}, {"frequency_cm-1": 400, "symmetry": "Au", "allowed_in": "infrared", "gruneisen_parameter": 0.42, "slope_cm-1_per_GPa": 2.4, "kinetic_energy_and_motion": "O 87%"}, {"frequency_cm-1": 410, "symmetry": "Bg", "allowed_in": "Raman", "gruneisen_parameter": 0.74, "slope_cm-1_per_GPa": 4.3, "kinetic_energy_and_motion": "O 89%"}, {"frequency_cm-1": 421, "symmetry": "Au", "allowed_in": "infrared", "gruneisen_parameter": 0.39, "slope_cm-1_per_GPa": 2.3, "kinetic_energy_and_motion": "O 84%"}, {"frequency_cm-1": 424, "symmetry": "Ag", "allowed_in": "Raman", "gruneisen_parameter": 1.17, "slope_cm-1_per_GPa": 7.0, "kinetic_energy_and_motion": "O 97%"}, {"frequency_cm-1": 432, "symmetry": "Bu", "allowed_in": "infrared", "gruneisen_parameter": 0.53, "slope_cm-1_per_GPa": 3.3, "kinetic_energy_and_motion": "O 77%, P 17%"}, {"frequency_cm-1": 449, "symmetry": "Au", "allowed_in": "infrared", "gruneisen_parameter": 0.82, "slope_cm-1_per_GPa": 5.2, "kinetic_energy_and_motion": "O 89%"}, {"frequency_cm-1": 460, "symmetry": "Bu", "allowed_in": "infrared", "gruneisen_parameter": 0.42, "slope_cm-1_per_GPa": 2.8, "kinetic_energy_and_motion": "O 70%, P 25%"}, {"frequency_cm-1": 463, "symmetry": "Bg", "allowed_in": "Raman", "gruneisen_parameter": 0.25, "slope_cm-1_per_GPa": 1.6, "kinetic_energy_and_motion": "O 56%, P 44%"}, {"frequency_cm-1": 484, "symmetry": "Au", "allowed_in": "infrared", "gruneisen_parameter": 0.53, "slope_cm-1_per_GPa": 3.6, "kinetic_energy_and_motion": "O 66%, P 24%"}, {"frequency_cm-1": 496, "symmetry": "Ag", "allowed_in": "Raman", "gruneisen_parameter": 0.51, "slope_cm-1_per_GPa": 3.6, "kinetic_energy_and_motion": "O 65%, P 35%"}, {"frequency_cm-1": 529, "symmetry": "Bu", "allowed_in": "infrared", "gruneisen_parameter": 0.31, "slope_cm-1_per_GPa": 2.3, "kinetic_energy_and_motion": "O 61%, P 34%"}, {"frequency_cm-1": 533, "symmetry": "Bg", "allowed_in": "Raman", "gruneisen_parameter": 0.79, "slope_cm-1_per_GPa": 6.0, "kinetic_energy_and_motion": "O 67%, P 33%"}, {"frequency_cm-1": 553, "symmetry": "Au", "allowed_in": "infrared", "gruneisen_parameter": 0.38, "slope_cm-1_per_GPa": 3.0, "kinetic_energy_and_motion": "O 60%, P 31%"}, {"frequency_cm-1": 559, "symmetry": "Bu", "allowed_in": "infrared", "gruneisen_parameter": 0.74, "slope_cm-1_per_GPa": 5.9, "kinetic_energy_and_motion": "O 69%, P 22%"}, {"frequency_cm-1": 562, "symmetry": "Bg", "allowed_in": "Raman", "gruneisen_parameter": 0.65, "slope_cm-1_per_GPa": 5.2, "kinetic_energy_and_motion": "O 65%, P 35%"}, {"frequency_cm-1": 584, "symmetry": "Bu", "allowed_in": "infrared", "gruneisen_parameter": 0.74, "slope_cm-1_per_GPa": 6.2, "kinetic_energy_and_motion": "O 61%, P 29%"}, {"frequency_cm-1": 586, "symmetry": "Ag", "allowed_in": "Raman", "gruneisen_parameter": 0.79, "slope_cm-1_per_GPa": 6.5, "kinetic_energy_and_motion": "O 81%, P 19%"}, {"frequency_cm-1": 613, "symmetry": "Au", "allowed_in": "infrared", "gruneisen_parameter": 0.81, "slope_cm-1_per_GPa": 7.0, "kinetic_energy_and_motion": "O 76%, P 16%"}, {"frequency_cm-1": 647, "symmetry": "Ag", "allowed_in": "Raman", "gruneisen_parameter": 0.3, "slope_cm-1_per_GPa": 2.7, "kinetic_energy_and_motion": "P 57%, O 43%"}, {"frequency_cm-1": 674, "symmetry": "Au", "allowed_in": "infrared", "gruneisen_parameter": 0.41, "slope_cm-1_per_GPa": 3.9, "kinetic_energy_and_motion": "P 59%, O 38%"}, {"frequency_cm-1": 696, "symmetry": "Bg", "allowed_in": "Raman", "gruneisen_parameter": 0.23, "slope_cm-1_per_GPa": 2.3, "kinetic_energy_and_motion": "P 57%, O 43%"}, {"frequency_cm-1": 715, "symmetry": "Ag", "allowed_in": "Raman", "gruneisen_parameter": 0.27, "slope_cm-1_per_GPa": 2.7, "kinetic_energy_and_motion": "P 82%, O 18%"}, {"frequency_cm-1": 746, "symmetry": "Bu", "allowed_in": "infrared", "gruneisen_parameter": 0.5, "slope_cm-1_per_GPa": 5.2, "kinetic_energy_and_motion": "P 67%, O 32%"}, {"frequency_cm-1": 777, "symmetry": "Bg", "allowed_in": "Raman", "gruneisen_parameter": 0.47, "slope_cm-1_per_GPa": 5.2, "kinetic_energy_and_motion": "P 80%, O 20%"}, {"frequency_cm-1": 978, "symmetry": "Bu", "allowed_in": "infrared", "gruneisen_parameter": 0.58, "slope_cm-1_per_GPa": 8.1, "kinetic_energy_and_motion": "O 87%; stretches P–O"}, {"frequency_cm-1": 1012, "symmetry": "Au", "allowed_in": "infrared", "gruneisen_parameter": 0.4, "slope_cm-1_per_GPa": 5.8, "kinetic_energy_and_motion": "O 78%, P 22%; stretches P–O"}, {"frequency_cm-1": 1040, "symmetry": "Bg", "allowed_in": "Raman", "gruneisen_parameter": 0.65, "slope_cm-1_per_GPa": 9.5, "kinetic_energy_and_motion": "O 81%, P 19%; stretches P–O"}, {"frequency_cm-1": 1044, "symmetry": "Au", "allowed_in": "infrared", "gruneisen_parameter": 0.24, "slope_cm-1_per_GPa": 3.5, "kinetic_energy_and_motion": "O 78%, P 22%; stretches P–O"}, {"frequency_cm-1": 1053, "symmetry": "Ag", "allowed_in": "Raman", "gruneisen_parameter": 0.46, "slope_cm-1_per_GPa": 6.9, "kinetic_energy_and_motion": "O 72%, P 28%; stretches P–O"}, {"frequency_cm-1": 1056, "symmetry": "Bu", "allowed_in": "infrared", "gruneisen_parameter": 0.26, "slope_cm-1_per_GPa": 3.9, "kinetic_energy_and_motion": "O 72%, P 28%; stretches P–O"}, {"frequency_cm-1": 1137, "symmetry": "Ag", "allowed_in": "Raman", "gruneisen_parameter": 0.31, "slope_cm-1_per_GPa": 5.0, "kinetic_energy_and_motion": "O 92%; stretches P–O"}, {"frequency_cm-1": 1148, "symmetry": "Au", "allowed_in": "infrared", "gruneisen_parameter": 0.24, "slope_cm-1_per_GPa": 3.8, "kinetic_energy_and_motion": "O 84%, P 16%; stretches P–O"}, {"frequency_cm-1": 1148, "symmetry": "Bg", "allowed_in": "Raman", "gruneisen_parameter": 0.18, "slope_cm-1_per_GPa": 3.0, "kinetic_energy_and_motion": "O 73%, P 27%; stretches P–O"}, {"frequency_cm-1": 1154, "symmetry": "Bu", "allowed_in": "infrared", "gruneisen_parameter": 0.15, "slope_cm-1_per_GPa": 2.5, "kinetic_energy_and_motion": "O 88%; stretches P–O"}, {"frequency_cm-1": 1166, "symmetry": "Au", "allowed_in": "infrared", "gruneisen_parameter": 0.15, "slope_cm-1_per_GPa": 2.5, "kinetic_energy_and_motion": "O 86%; stretches P–O"}, {"frequency_cm-1": 1175, "symmetry": "Bu", "allowed_in": "infrared", "gruneisen_parameter": 0.14, "slope_cm-1_per_GPa": 2.4, "kinetic_energy_and_motion": "O 58%, P 42%; stretches P–O"}, {"frequency_cm-1": 1181, "symmetry": "Ag", "allowed_in": "Raman", "gruneisen_parameter": 0.16, "slope_cm-1_per_GPa": 2.6, "kinetic_energy_and_motion": "O 75%, P 25%; stretches P–O"}, {"frequency_cm-1": 1183, "symmetry": "Bu", "allowed_in": "infrared", "gruneisen_parameter": 0.23, "slope_cm-1_per_GPa": 3.8, "kinetic_energy_and_motion": "O 63%, P 37%; stretches P–O"}, {"frequency_cm-1": 1191, "symmetry": "Bg", "allowed_in": "Raman", "gruneisen_parameter": 0.34, "slope_cm-1_per_GPa": 5.8, "kinetic_energy_and_motion": "O 64%, P 36%; stretches P–O"}, {"frequency_cm-1": 1194, "symmetry": "Au", "allowed_in": "infrared", "gruneisen_parameter": 0.17, "slope_cm-1_per_GPa": 3.0, "kinetic_energy_and_motion": "O 59%, P 41%; stretches P–O"}, {"frequency_cm-1": 1212, "symmetry": "Ag", "allowed_in": "Raman", "gruneisen_parameter": 0.29, "slope_cm-1_per_GPa": 4.9, "kinetic_energy_and_motion": "O 58%, P 42%; stretches P–O"}, {"frequency_cm-1": 1287, "symmetry": "Bg", "allowed_in": "Raman", "gruneisen_parameter": 0.14, "slope_cm-1_per_GPa": 2.5, "kinetic_energy_and_motion": "O 60%, P 40%; stretches P–O"}], "bulk_modulus_GPa": 70, "percent_change_of_axes_for_1_percent_of_volume": {"a": 0.37, "b": 0.14, "c": 0.48}}, "ground_state": {"method": "r²SCAN", "program": "dft", "energy_above_hull_meV_per_atom": 16, "magnetic_order": "antiferromagnetic"}, "notes_on_the_results": {"notes": ["The lowest frequency is too near zero to tell whether the crystal would distort, since for such a vibration a real one under 60 cm⁻¹ can't be told from an imaginary one.", "Its harmonic spectrum, by frozen waves, has a mode of 86i cm⁻¹ at q = (1/2, 1/2, 1/2), so the crystal may distort at 0 K, and all of this is for the undistorted structure.", "The remaining notes are on the crystal's structure and ground state.", "The crystal lies 16 meV per atom above another structure of this formula, one from the Materials Project in space group P-1.", "Without a U, the gap in r²SCAN of a compound with moments on an open d shell can be several times too narrow.", "The ground state leaves out spin–orbit coupling, which is strong on Ru, and can change or remove the moments, and with them the order and any gap."]}, "run_times": {"this_property": ["r²SCAN relaxation in a fixed cell, 7 runs (52 atoms, 60 k-points, spin-polarised): from 59 s (2 steps) to 2.5 min (6 steps) on 16 vCPUs (AMD EPYC), summing to 11 min.", "r²SCAN finite-difference Γ-point phonons with their ground state, 3 runs (52 atoms, 36 k-points, spin-polarised): 25 to 30 min each on 16 vCPUs (AMD EPYC), summing to 83 min.", "Together these used 25 vCPU-hours."]}}